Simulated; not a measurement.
{"formula": "Ca2MgNi3Ge4", "space_group": "P-4m2", "property": "orbital make-up of the electronic states", "method": {"name": "r²SCAN, with Löwdin's projections of the states", "program": "our DFT code", "known_error": "In our tests on 61 crystals, our DFT code and VASP agreed within 0.05 eV on a centre and 1 point on a share nine times in ten, but another choice of orbitals often changes a share by 10 to 60% of itself, and typically moves a centre by 0.1 eV, or by 0.3 for an early metal's d and 0.7 for a metal's p."}, "notes": ["Our DFT code projects the states on free atoms' orbitals, made orthogonal by Löwdin's method, and our own script averages over energy, so counts and shares are approximate.", "A shell's centre is the mean energy of the middle 80% of its filled states, over all its element's atoms, and its marks are the means around their 10% and 90% points. Its count includes its share of the bonds, so a formally empty shell has one too.", "Energies are from the Fermi level, and states are counted down to −12 eV, or −17 for Ge 4s and Ge 4p. A shell may have gaps between its marks, so its centre is a mean and needn't be a level. Weight in a distant band can pull a mark far out, and the centre too.", "Densities of states are of both spins, and are converged to about 5%, except beside narrow peaks and in dips. Those at the Fermi level are averaged over about 0.1 eV, so beside a steep edge they take in its tail.", "The rest of the states lies in shells that aren't named, such as most elements' outer s, or in no orbital, as between the atoms. Most metals' empty p shells aren't projected on, so their neighbours' counts and shares take in part of that weight.", "The empty d shell of Ca is projected on for the shares, and not for the counts.", "The d shell of Ca is wide enough to take in part of the neighbours' states, so its weight at the Fermi level can be too high."], "structure": {"cell": {"a": 4.129, "c": 10.129}, "sites": [["Ca", "2g", 0, 0.5, 0.2604], ["Mg", "1a", 0, 0, 0], ["Ni", "1b", 0.5, 0.5, 0], ["Ni", "2g", 0, 0.5, 0.6163], ["Ge", "1c", 0.5, 0.5, 0.5], ["Ge", "1d", 0, 0, 0.5], ["Ge", "2g", 0, 0.5, 0.8482]], "relaxed_in": "r²SCAN", "starting_structure": "a calculated one from the Alexandria database"}, "values": {"filled_shells": {"Ni 3d": {"electrons_per_atom": 8.9, "centre_eV": -1.95, "lower_mark_eV": -3.3, "upper_mark_eV": -0.8}, "Ge 4s": {"electrons_per_atom": 1.6, "centre_eV": -8.72, "lower_mark_eV": -10.8, "upper_mark_eV": -4.3}, "Ge 4p": {"electrons_per_atom": 3.4, "centre_eV": -2.88, "lower_mark_eV": -5.8, "upper_mark_eV": -0.6}}, "states_at_the_fermi_level_per_eV_per_atom": 0.47, "mean_states_per_eV_per_atom_in_ranges_from_the_fermi_level": {"−1.5 to 0 eV": 0.82, "−0.3 to 0 eV": 0.52, "0 to 0.3 eV": 0.45, "0 to 1.5 eV": 0.35}, "shares_at_the_fermi_level_percent": {"Ge 4p": 40, "Ni 3d": 36, "Ca 3d": 14, "Ge 4s": 3, "the rest": 7}, "states_at_the_fermi_level_per_eV_per_atom_of_its_element": {"Ca 3d": 0.32, "Ni 3d": 0.57, "Ge 4s": 0.036, "Ge 4p": 0.46}}, "ground_state": {"method": "r²SCAN", "program": "our DFT code", "energy_above_hull_meV_per_atom": 70, "magnetic_order": "none"}, "notes_on_the_results": {"notes": ["Within 1.5 eV of the Fermi level the density of states, per eV and atom and averaged over about 0.1 eV, is highest (1.13) at −1.25 eV. Within 1.5 eV of the Fermi level it is lowest (0.26) at +1.35 eV."]}, "run_times": {"this_property": ["Our DFT code, r²SCAN single point with density of states, 2 runs (10 atoms, 324 k-points, 1,792-point k-mesh for the density of states): 46 to 54 s each on 16 vCPUs (Intel Xeon).", "Of these, the runs added for the analysis of the shells (methods run: r²SCAN) used 14 vCPU-minutes.", "Of these, the runs added for the analysis of the Fermi level (methods run: r²SCAN) used 12 vCPU-minutes.", "A calculation may also rest on runs that weren't added for it."]}}